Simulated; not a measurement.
{"formula": "Mg3AsN", "space_group": "Pm-3m", "property": "elastic stiffness", "method": {"name": "r²SCAN, from the stresses under strains of about 1% with the atoms relaxed, at 0 K", "program": "dft", "known_error": "In our tests of r²SCAN on semiconductors and insulators without moments, the bulk modulus was typically 6% from the measured one (167 crystals), and the shear modulus 4%, mostly too high (57)."}, "notes": ["The constants are the independent ones, in Voigt's notation.", "The first three moduli are a polycrystal's, as Hill's means of Reuss's and Voigt's bounds, and they give the sound speeds and the Debye temperature. The hydrostatic bulk modulus is a single crystal's, in the limit of zero pressure. The minimum conductivity is Cahill's estimate of what vibrations alone would carry in the same solid fully disordered, at high temperature, and isn't the crystal's.", "An elastically stable crystal can still have unstable vibrations.", "The remaining notes are on the crystal's structure and ground state.", "The gap in r²SCAN is typically 20 to 30% too narrow, by our tests."], "values": {"bulk_modulus_GPa": 95.3, "shear_modulus_GPa": 80.4, "young_modulus_GPa": 188, "poisson_ratio": 0.17, "elastically_stable": true, "elastic_constants_GPa": {"C11": 192, "C12": 47.0, "C44": 86.2}, "density_g_per_cm3": 3.62, "hydrostatic_bulk_modulus_GPa": 95.3, "bulk_modulus_bounds_GPa": [95.3, 95.3], "shear_modulus_bounds_GPa": [80.1, 80.7], "universal_anisotropy_index": 0.04, "bulk_over_shear_modulus": 1.19, "young_moduli_along_x_y_z_GPa": [173, 173, 173], "linear_compressibilities_along_x_y_z_per_TPa": [3.5, 3.5, 3.5], "longitudinal_sound_speed_km_per_s": 7.48, "transverse_sound_speed_km_per_s": 4.71, "mean_sound_speed_km_per_s": 5.19, "debye_temperature_K": 628, "minimum_lattice_thermal_conductivity_W_per_m_K": 1.6}, "structure": {"cell": {"a": 4.204}, "sites": [["Mg", "3c", 0, 0.5, 0.5], ["As", "1a", 0, 0, 0], ["N", "1b", 0.5, 0.5, 0.5]], "relaxed_in": "r²SCAN", "starting_structure": "a calculated one from the Materials Project"}, "ground_state": {"method": "r²SCAN", "program": "dft", "energy_above_hull_meV_per_atom": 0, "magnetic_order": "none"}, "run_times": {"this_property": ["r²SCAN relaxation in a fixed cell for the elastic constants, 2 runs (5 atoms, 256 k-points, 1 step): 3 to 6 s each on 4 vCPUs."]}}